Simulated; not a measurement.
{"formula": "Hf2Pd2AlSb", "space_group": "I-42d", "property": "infrared spectrum", "method": {"name": "r²SCAN, from the harmonic vibrations at Γ and the Born charges", "program": "dft", "known_error": "In our tests of r²SCAN on 200 measured infrared and Raman lines of 41 crystals, half of the frequencies were within 1.6% and nine in ten within 7%, soft ones worst, but no intensity was compared with a measurement."}, "notes": ["By symmetry, the optical modes are 2A1 + 4B1, seen in Raman spectra alone; 4B2 + 10E, seen in both Raman and infrared spectra; and 3A2, seen in neither.", "Only a few kinds of bond are examined in naming a mode's motion, so it may also stretch others.", "The lines are at their harmonic, transverse frequencies. Stability away from Γ wasn't calculated. Intensities are areas, averaged over directions and for a mole of the formula as it's written. A relative one has the largest as 100, and is null where symmetry forbids the line. Brackets give the direction of the field that is absorbed. Only the main shares of the kinetic energy are given.", "The values leave out spin–orbit coupling.", "The remaining notes are on the crystal's structure and ground state.", "In an intermetallic compound, boride, carbide or silicide of a transition metal, the gap in r²SCAN can be too wide as well as too narrow."], "caution": "Some of these results are doubtful; see the notes after them.", "values": {"infrared_active_lines": 14, "strongest_line_cm-1": 188, "its_intensity_km_per_mol": 241, "total_intensity_km_per_mol": 1058, "highest_polar_longitudinal_frequency_cm-1": 283, "lines": [{"frequency_cm-1": 95, "symmetry": "E (⊥ c)", "relative_intensity": 2, "raman_active": true, "kinetic_energy": "Hf 73%"}, {"frequency_cm-1": 99, "symmetry": "B1", "relative_intensity": null, "raman_active": true, "kinetic_energy": "Hf 61%, Sb 31%"}, {"frequency_cm-1": 100, "symmetry": "E (⊥ c)", "relative_intensity": 0, "raman_active": true, "kinetic_energy": "Hf 69%, Sb 16%"}, {"frequency_cm-1": 109, "symmetry": "E (⊥ c)", "relative_intensity": 0, "raman_active": true, "kinetic_energy": "Hf 77%, Pd 20%"}, {"frequency_cm-1": 119, "symmetry": "A2", "relative_intensity": null, "raman_active": false, "kinetic_energy": "Hf 80%, Pd 20%"}, {"frequency_cm-1": 120, "symmetry": "A1", "relative_intensity": null, "raman_active": true, "kinetic_energy": "Hf 79%, Pd 21%"}, {"frequency_cm-1": 130, "symmetry": "E (⊥ c)", "relative_intensity": 0, "raman_active": true, "kinetic_energy": "Sb 54%, Pd 29%, Hf 16%"}, {"frequency_cm-1": 130, "symmetry": "B2 (∥ c)", "relative_intensity": 1, "raman_active": true, "kinetic_energy": "Sb 54%, Pd 36%"}, {"frequency_cm-1": 143, "symmetry": "B1", "relative_intensity": null, "raman_active": true, "kinetic_energy": "Pd 35%, Hf 30%, Sb 30%"}, {"frequency_cm-1": 145, "symmetry": "E (⊥ c)", "relative_intensity": 5, "raman_active": true, "kinetic_energy": "Pd 71%, Hf 18%"}, {"frequency_cm-1": 162, "symmetry": "A2", "relative_intensity": null, "raman_active": false, "kinetic_energy": "Pd 89%"}, {"frequency_cm-1": 163, "symmetry": "B2 (∥ c)", "relative_intensity": 70, "raman_active": true, "kinetic_energy": "Pd 56%, Hf 33%"}, {"frequency_cm-1": 169, "symmetry": "A1", "relative_intensity": null, "raman_active": true, "kinetic_energy": "Pd 79%, Hf 21%"}, {"frequency_cm-1": 170, "symmetry": "E (⊥ c)", "relative_intensity": 95, "raman_active": true, "kinetic_energy": "Hf 54%, Sb 23%, Pd 20%"}, {"frequency_cm-1": 181, "symmetry": "A2", "relative_intensity": null, "raman_active": false, "kinetic_energy": "Pd 91%", "motion": "stretches Pd–Sb"}, {"frequency_cm-1": 186, "symmetry": "B1", "relative_intensity": null, "raman_active": true, "kinetic_energy": "Pd 57%, Sb 39%", "motion": "stretches Pd–Sb"}, {"frequency_cm-1": 188, "symmetry": "E (⊥ c)", "relative_intensity": 100, "raman_active": true, "kinetic_energy": "Pd 49%, Sb 36%", "motion": "stretches Pd–Sb"}, {"frequency_cm-1": 199, "symmetry": "B2 (∥ c)", "relative_intensity": 57, "raman_active": true, "kinetic_energy": "Pd 75%, Sb 19%", "motion": "stretches Pd–Sb"}, {"frequency_cm-1": 205, "symmetry": "E (⊥ c)", "relative_intensity": 34, "raman_active": true, "kinetic_energy": "Pd 50%, Sb 31%, Hf 18%", "motion": "stretches Pd–Sb"}, {"frequency_cm-1": 272, "symmetry": "E (⊥ c)", "relative_intensity": 38, "raman_active": true, "kinetic_energy": "Al 92%"}, {"frequency_cm-1": 278, "symmetry": "E (⊥ c)", "relative_intensity": 20, "raman_active": true, "kinetic_energy": "Al 91%"}, {"frequency_cm-1": 282, "symmetry": "B2 (∥ c)", "relative_intensity": 16, "raman_active": true, "kinetic_energy": "Al 94%"}, {"frequency_cm-1": 297, "symmetry": "B1", "relative_intensity": null, "raman_active": true, "kinetic_energy": "Al 94%"}]}, "structure": {"cell": {"a": 6.245, "c": 12.492}, "sites": [["Hf", "8c", 0, 0, 0.2449], ["Pd", "8d", 0.2425, 0.25, 0.125], ["Al", "4a", 0, 0, 0], ["Sb", "4b", 0, 0, 0.5]], "relaxed_in": "r²SCAN", "starting_structure": "a calculated one from the Open Quantum Materials Database"}, "ground_state": {"method": "r²SCAN", "program": "dft", "energy_above_hull_meV_per_atom": 0, "magnetic_order": "none"}, "notes_on_the_results": {"notes": ["The second strongest line, at 170 cm⁻¹, is 95% as strong as the strongest, so a small error could make them change places.", "The Born charges, as means over directions and each element's atoms, are 2.73 for Hf, −3.50 for Pd, 1.04 for Al and 0.51 for Sb."]}, "run_times": {"this_property": ["r²SCAN DFPT Γ-point phonons, permittivity and Born charges with their ground state (12 atoms, 147 k-points, further k-points of its own for the field's response): 4.9 min on 16 vCPUs (Intel Xeon)."]}}